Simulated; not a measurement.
{"formula": "AsS2", "space_group": "P2_1", "property": "pair of antisites", "of": {"defect": "As and S on each other's sites", "charge": 0}, "method": {"name": "r²SCAN+rVV10 supercell, relaxed in a fixed cell", "program": "our DFT code", "known_error": "It wasn't checked against measurement; in seven tests a larger cell changed it by up to 0.34 eV, and may change it by more where the two atoms aren't neighbours or leave their sites."}, "notes": ["Two nearby atoms of unlike elements, from among As and S, were exchanged in a supercell of 72 atoms that repeats every 10.0 Å, and all atoms were relaxed in the fixed cell.", "Only the neutral defect was calculated, though in a crystal with a gap a charged one may cost less.", "An element's sites are numbered in the order in which the structure lists them.", "The remaining notes are on the crystal's structure and ground state.", "The gap in r²SCAN+rVV10 is typically 20 to 30% too narrow, by our tests."], "caution": "The crystal's structure or ground state is in some doubt; see the notes after the results.", "structure": {"cell": {"a": 7.154, "b": 10.007, "c": 7.922, "beta": 106.16}, "sites": [["As", "2a", 0.0355, 0, 0.3759], ["As", "2a", 0.1107, 0.5092, 0.1562], ["As", "2a", 0.2676, 0.2839, 0.9375], ["As", "2a", 0.4055, 0.2906, 0.4684], ["S", "2a", 0.0509, 0.2848, 0.6594], ["S", "2a", 0.0532, 0.2877, 0.1117], ["S", "2a", 0.237, 0.9742, 0.6592], ["S", "2a", 0.2693, 0.0007, 0.2194], ["S", "2a", 0.3186, 0.5054, 0.9783], ["S", "2a", 0.3191, 0.5065, 0.4359], ["S", "2a", 0.3616, 0.7885, 0.6858], ["S", "2a", 0.3957, 0.8154, 0.2457]], "relaxed_in": "r²SCAN+rVV10", "starting_structure": "a calculated one from the Materials Project"}, "values": {"energy_to_exchange_two_nearby_atoms_eV": 1.17}, "ground_state": {"method": "r²SCAN+rVV10", "program": "our DFT code", "energy_above_hull_meV_per_atom": 18, "magnetic_order": "none"}, "notes_on_the_results": {"notes": ["The cheapest pair is As4–S8 (2.33 Å), whose exchange takes 1.17 eV.", "The mean distance to the atoms that were nearest to each site goes from 2.30 to 2.21 Å with S on As4's site (2 S and 1 As, which end at 2.02 to 2.40 Å) and from 2.05 to 2.21 Å with As on S8's site (1 S). The only distance that shortens by 0.4 Å or more, to under 3.6 Å, is As–As, from 3.16 to 2.73 Å.", "The crystal's gap in r²SCAN+rVV10 is 1.43 eV, and the swap leaves no level deep in it, and no free electrons or holes.", "A learned potential (PET-OMat) gave DFT its first guesses, and found no other low minimum by pushing the atoms around this pair, leaving aside any in which it goes back. Also relaxed: As1–S3 (2.32 Å), 0.15 eV higher; As4–S7 (2.32 Å), 0.26 eV higher; As1–S4 (2.34 Å), 0.30 eV higher; As3–S8 (3.16 Å), 0.35 eV higher; As2–S3 (3.24 Å), 0.43 eV higher; As1–S8 (3.55 Å), 0.65 eV higher; As4–S6 (2.24 Å), 0.68 eV higher; As1–S7 (3.57 Å), 0.70 eV higher; As4–S4 (3.57 Å), 0.71 eV higher; As4–S3 (3.52 Å), 0.72 eV higher; As1–S1 (2.24 Å), 0.73 eV higher; As3–S7 (3.40 Å), 0.78 eV higher; and 9 more. Further pairs were relaxed only with that potential, which puts As4–S2 (3.22 Å), As1–S7 (3.98 Å), As2–S7 (4.25 Å) and 13 more higher, though it can misrank them. The relaxation kept any symmetry that the pair has, which may be all that stops its atoms from going back.", "The remaining notes are on the crystal's structure and ground state.", "Only estimates put some other structures of this formula higher, so one may still be lower. They rest partly on a stored DFT result in ABINIT's r²SCAN, shifted by a fit to the scale of our DFT code's r²SCAN+rVV10, and partly on a structure that a learned potential relaxed, and DFT didn't."]}, "run_times": {"this_property": ["The learned potential PET-OMat, relaxations of a supercell with an antisite pair (72 atoms, 38 defect positions): 2.7 min on 16 vCPUs (AMD EPYC).", "Our DFT code, r²SCAN+rVV10 relaxation in a fixed cell, 23 runs (72 atoms, 4 k-points): from 35 s (6 steps) to 77 s (10 steps) on 16 vCPUs, summing to 19 min.", "Our DFT code, r²SCAN+rVV10 single point, 46 runs: from 13 s (24 atoms, 36 k-points) to 63 s (72 atoms, 12 k-points) on 16 vCPUs, summing to 29 min.", "Our DFT code, r²SCAN+rVV10 single point (24 atoms, 12 k-points): 17 s on 4 vCPUs (AMD EPYC).", "Together these used 14 vCPU-hours.", "Its runs, timed or not, include those on the perfect crystal."]}}